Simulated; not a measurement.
{"formula": "Y(SeO4)F", "space_group": "C2/m", "property": "Seebeck coefficient against doping and temperature", "of": {"carriers": "holes"}, "method": {"name": "Boltzmann equation at a constant relaxation time, on r²SCAN's bands with spin–orbit coupling", "program": "The DFT code and BoltzTraP2 26.3.1", "known_error": "In our only tests with gaps over 1 eV in r²SCAN, on three oxides and TiCoSb, whose gaps reach 2.2 eV, it fell short of all 14 measured coefficients, typically by a third."}, "notes": ["BoltzTraP2 interpolated the bands from 239 k-points that symmetry leaves distinct, and misses further points near the edges by about 1 meV.", "Each mass is that of one parabolic band with as many holes and the same conductivity or Seebeck coefficient.", "The values without an axis are for grains of all orientations side by side. In so low a symmetry the axes are the conductivity's principal ones, which are found anew at each doping and temperature.", "While one sign of carrier conducts, the coefficient depends on how the relaxation time changes with energy, and not on its length. The second set of values has scattering in proportion to the density of states, which in doped crystals missed measurements by more, nearly always falling short, and sometimes had the wrong sign.", "Doping only moves the Fermi level in the static crystal's bands, which is crude at 10²¹ per cm³. Phonon drag and polarons are left out, and whether the crystal can be so doped or so heated isn't calculated.", "The remaining notes are on the crystal's structure and ground state.", "The gap in r²SCAN is typically 20 to 30% too narrow, by our tests."], "caution": "Some of these results are doubtful; see the notes after them.", "values": {"net_doping_per_cm3": [1e+18, 1e+19, 1e+20, 1e+21], "seebeck_coefficient_microvolt_per_K": {"300 K": [794, 596, 397, 195], "600 K": [829, 631, 432, 232], "900 K": [863, 664, 466, 268]}, "seebeck_coefficient_with_scattering_by_density_of_states_microvolt_per_K": {"300 K": [809, 610, 412, 212], "600 K": [837, 638, 440, 238], "900 K": [862, 663, 465, 265]}, "seebeck_coefficient_by_axis_microvolt_per_K": {"best conducting": {"300 K": [793, 595, 396, 194], "600 K": [819, 621, 422, 220], "900 K": [841, 643, 444, 244]}, "second": {"300 K": [794, 596, 397, 192], "600 K": [841, 643, 444, 246], "900 K": [889, 691, 493, 296]}, "third": {"300 K": [802, 604, 405, 206], "600 K": [890, 692, 494, 299], "900 K": [941, 743, 544, 347]}}, "conductivity_over_relaxation_time_1e18_per_ohm_m_s": {"300 K": [0.0031, 0.031, 0.31, 2.9], "600 K": [0.0022, 0.022, 0.22, 2.1], "900 K": [0.0018, 0.018, 0.18, 1.7]}, "conductivity_over_relaxation_time_by_axis_1e18_per_ohm_m_s": {"best conducting": {"300 K": [0.0069, 0.069, 0.69, 6.5], "600 K": [0.0049, 0.049, 0.48, 4.6], "900 K": [0.0035, 0.035, 0.35, 3.3]}, "second": {"300 K": [0.0017, 0.017, 0.17, 1.6], "600 K": [0.0013, 0.013, 0.13, 1.2], "900 K": [0.0011, 0.011, 0.11, 1.1]}, "third": {"300 K": [0.00058, 0.0058, 0.058, 0.55], "600 K": [0.00055, 0.0055, 0.055, 0.55], "900 K": [0.00061, 0.0061, 0.061, 0.61]}}, "fermi_level_below_the_valence_band_top_eV": {"300 K": [-0.2, -0.14, -0.08, -0.01], "600 K": [-0.43, -0.31, -0.19, -0.06], "900 K": [-0.67, -0.49, -0.31, -0.13]}, "conductivity_mass_in_electron_masses": {"300 K": [9.1, 9.1, 9.2, 9.7], "600 K": [13, 13, 13, 13], "900 K": [16, 16, 16, 17]}, "seebeck_mass_in_electron_masses": {"300 K": [10, 10, 10, 9.2], "600 K": [6.7, 6.7, 6.7, 6.3], "900 K": [5.8, 5.8, 5.8, 5.6]}, "highest_power_factor_over_relaxation_time_1e10_W_per_m_K2_s": {"300 K": 11, "600 K": 11, "900 K": 12}, "doping_at_that_power_factor_per_cm3": {"300 K": 1e+21, "600 K": 1e+21, "900 K": 1e+21}, "seebeck_coefficient_at_that_power_factor_microvolt_per_K": {"300 K": 195, "600 K": 232, "900 K": 268}, "gap_of_these_bands_eV": 5.06}, "structure": {"cell": {"a": 9.065, "b": 7.114, "c": 6.657, "beta": 106.1}, "sites": [["Y", "4i", 0.2053, 0, 0.1199], ["Se", "4i", 0.35, 0, 0.7188], ["O", "4i", 0.2392, 0, 0.4824], ["O", "4i", 0.469, 0, 0.2686], ["O", "8j", 0.1922, 0.3228, 0.1438], ["F", "4i", 0.0226, 0, 0.8258]], "relaxed_in": "r²SCAN", "starting_structure": "a calculated one from the Alexandria database"}, "ground_state": {"method": "r²SCAN", "program": "dft", "energy_above_hull_meV_per_atom": 0, "magnetic_order": "none"}, "notes_on_the_results": {"notes": ["The holes are so heavy that they may hop rather than move in bands, which the calculation assumes.", "The bands have a gap of 5.06 eV, against a gap of 5.06 eV without spin–orbit coupling.", "Within 0.3 eV of their top, the valence bands have maxima at the zone-boundary point k = (1, 0, 0) (one valley) and at the zone-boundary point k = (0, 0, 0.5) (one valley, 0.12 eV lower). Here k is in the reciprocal axes of the conventional cell. Valleys with a barrier of under 15 meV between them count as one.", "The highest power factor is sought among the dopings of 10¹⁷ to 10²¹ per cm³ that give the coefficient the carriers' own sign, and leave the Fermi level within 0.5 eV of the gap. At 300, 600 and 900 K it is still rising at one of those limits."]}, "run_times": {"this_property": ["r²SCAN+SOC single point with band energies, 3 runs (14 atoms, 48 k-points): from 9 s (bands at 41 k-points) to 40 s (bands at 181 k-points) on 16 vCPUs, summing to 69 s.", "BoltzTraP2, band interpolation and Boltzmann transport (14 atoms, 13 bands, 239 irreducible k-points): 6 s on 4 vCPUs (AMD EPYC).", "BoltzTraP2, band interpolation and search for valleys (14 atoms, 13 bands, 239 irreducible k-points): 3 s on 4 vCPUs (AMD EPYC).", "Together these used 19 vCPU-minutes."]}}